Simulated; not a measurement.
{"formula": "BaAl2O4", "space_group": "P6_322", "property": "vacancy", "of": {"defect": "O vacancy", "charge": 0}, "method": {"name": "r²SCAN supercell, relaxed in a fixed cell", "program": "dft", "known_error": "In 25 pure metals the vacancy's energy was 0.3 eV from the measured one on average and up to 1.1 eV off, and O's in twelve oxides 0.8 eV and up to 1.9; no alloy or metallic compound was checked, and of magnetic compounds only two oxides, whose O vacancies were 0.3 and 0.9 eV too high."}, "notes": ["Only the neutral defect was calculated, though in a crystal with a gap a charged one may cost less.", "An element's sites are numbered in the order in which the structure lists them.", "The remaining notes are on the crystal's structure and ground state.", "The gap in r²SCAN is typically 20 to 30% too narrow, by our tests."], "values": {"formation_energy_with_its_atom_put_in_its_element_eV": null, "element_as": null, "change_of_net_moment_muB": null}, "structure": {"cell": {"a": 5.203, "c": 8.894}, "sites": [["Ba", "2b", 0, 0, 0.25], ["Al", "4f", "1/3", "2/3", 0.0541], ["O", "2c", "1/3", "2/3", 0.25], ["O", "6g", 0.6463, 0, 0]], "relaxed_in": "r²SCAN", "starting_structure": "a calculated one from the Materials Project"}, "ground_state": {"method": "r²SCAN", "program": "dft", "energy_above_hull_meV_per_atom": 0, "magnetic_order": "none"}, "notes_on_the_results": {"notes": ["Its energy isn't settled. It moves atoms over 5.0 Å away by up to 0.5 Å, so the whole supercell is changing its structure. In a supercell of 84 atoms that repeats every 10.3 Å, the calculation gave 6.39 eV for the vacancy on O2, against O₂ molecules. The vacancy is set against the supercell relaxed without it, which lies 0.14 eV under the undistorted crystal. A lone vacancy's energy in this crystal may be very different, so nothing here counts as a value. A learned potential (PET-OMat) finds the crystal itself ready to distort, as DFT does, so DFT started from the undistorted crystal. Other minima weren't looked for, and one may be lower."]}, "run_times": {"this_property": ["The learned potential PET-OMat, relaxations of a supercell with a vacancy (83 atoms, 2 defect positions): 93 s on 16 vCPUs (Intel Xeon).", "r²SCAN relaxation in a fixed cell, 3 runs (6 k-points): from 2.2 min (83 atoms, 11 steps) to 6.3 min (83 atoms, 15 steps) on 16 vCPUs, summing to 15 min.", "r²SCAN single point, 7 runs: from 26 s (84 atoms, 18 k-points) to 2.4 min (83 atoms, 6 k-points, spin-polarised) on 16 vCPUs (AMD EPYC), summing to 8.0 min.", "r²SCAN single point, 2 runs (14 atoms): 9 s (36 k-points) and 19 s (108 k-points) on 4 vCPUs (AMD EPYC).", "Together these used 6.5 vCPU-hours.", "Its runs, timed or not, include those on the perfect crystal, but not any shared ones behind its element's energy."]}}